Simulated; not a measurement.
{"subject": "Diffusion of one Co adatom at an A step (with a square microfacet) of Ir(111)", "series": ["Adatoms at an A step (with a square microfacet) of Ir(111), in which the adatom changes", "Co adatoms at an A step (with a square microfacet) of metals' close-packed faces, in which the substrate's metal changes"], "substrate": "The cell has Ir₈₀ and one adatom, in 10.84 × 11.18 Å at 90°, and is 24.3 Å high. It was cut from the fcc crystal (a = 3.834 Å in r²SCAN+rVV10), with close-packed rows along x, and its lowest 40 atoms are held. The slab is the vicinal (3 2 2) face, whose straight steps have no kinks and lie only four or five rows apart. The clean slab was relaxed in each semilocal method, also from one random shake, which found nothing lower by over 0.02 eV. No other reconstruction was tried, whatever the real face does.", "method": {"r²SCAN+rVV10": "Plane-wave PAW in the DFT code, with a cutoff of 570 eV (the middle of a smooth one), 3 × 3 k-points centred on Γ, Gaussian smearing of 0.15 eV extrapolated to zero, and a dipole correction. Spin is collinear, with a free moment. Each site and saddle is converged to 0.03 eV/Å on DFT's own forces, and each saddle's DFT curvature along its path is negative or nearly zero, unless a doubt says otherwise. Forces had an SCF tolerance of 1e-6 eV an atom, which is looser than the default. Each energy had the default, and the program's search for lower electronic states.", "PBEsol": "Converged in the same way at its own lattice constant (-0.1%), with a cutoff of 420 eV. Its points began at r²SCAN+rVV10's, and it had no search of its own for other sites or paths.", "RPBE": "Converged in the same way at its own lattice constant (+1.4%), with a cutoff of 420 eV. r²SCAN+rVV10's points didn't give its barriers, so it had a search of its own, from those paths.", "search": "The learned potential PET-OMat-S v1.0.0, corrected to this case's 34 r²SCAN+rVV10 points, proposed the structures. From 18 unlike places it found 6 sites and traced 3 paths between sites, and 3 exchanges with one surface atom, of which DFT followed the lowest if it came within about 0.6 eV of the hops. Every energy here is DFT's, but which sites a saddle joins, and the stability of each point in other directions, rest on that corrected potential.", "left_out": "The energies have no zero-point or thermal part, and no spin–orbit coupling. The cell is neutral, and the surface has no defects but those named."}, "known_errors": ["Against 5 measured barriers along steps, r²SCAN+rVV10's median error is 35% (0.27 eV), and against 10 measured Ehrlich–Schwoebel barriers it is 0.15 eV (120% of their mean size), with 0.68 eV the worst. PBEsol's are 39% and 136%, and RPBE's 30% and 98%. Always guessing the median measured value would err by 18% and 0.05 eV (44%), so both miss our marks. It was noticed afterwards that one measured descent probably counts from a trap at the step's brink. Counted so, r²SCAN+rVV10's median error falls to 0.10 eV (85%), which still misses. Real steps have kinks, at which descent can be easier. On flat faces, mostly of metals, r²SCAN+rVV10's barriers have a median error of 26% against 87 measurements, which misses our mark of 20%.", "Against 26 measured adsorption energies of metal atoms, nearly all on metals, r²SCAN+rVV10's median error is 26% (0.53 eV; always guessing the measured median gives 15%), and it binds too strongly in 21. That misses our mark of 10%.", "A harder search from other starts, begun on another potential, was made for 7 random cases of this sort (1 slower one had not ended, and may do worse). It changed none of 27 barriers by over 0.03 eV, and 1 more had a value in only one of the searches. Rearranged structures are only met by chance, and it met one over 0.1 eV below the usual search's lowest in none of those cases.", "In 4 random cases at steps, one more layer with a finer k-mesh and more vacuum changed barriers by a mean of 0.02 eV (4% of their mean size) and at most 0.05 eV, and adsorption energies by a mean of 0.01 eV (1% or less of their mean size) and at most 0.01 eV. It changed one case's Ehrlich–Schwoebel barriers by more, from +0.09 to -0.06 eV by a hop, and from -0.07 to -0.16 by exchange. Wider terraces weren't tried. "], "meanings": "An adsorption energy is from the clean slab and the free atom, and is negative where the atom binds. The terrace's hop runs along the step, between the first and second rows behind the edge's own. A barrier for descending counts from the lowest site at the brink, or from the terrace's if the brink has none. An Ehrlich–Schwoebel barrier is the descent's saddle less that of the terrace's hop. In an exchange the adatom takes the place of an atom of the edge, and pushes it out to the step's foot. Exchange on the terrace and along the foot isn't covered, though on some (100) faces it is the terrace's easier move.", "energies_eV": {"barrier for hopping on the terrace": {"r²SCAN+rVV10": 0.186, "PBEsol": 0.295, "RPBE": 0.207}, "barrier for hopping along the step's foot": {"r²SCAN+rVV10": 0.808, "PBEsol": 0.983, "RPBE": 0.837}, "barrier for descending by a hop": {"r²SCAN+rVV10": 0.309, "PBEsol": 0.451, "RPBE": 0.312}, "Ehrlich–Schwoebel barrier, by a hop": {"r²SCAN+rVV10": 0.1, "PBEsol": 0.053, "RPBE": -0.015}, "barrier for descending by exchange": {"r²SCAN+rVV10": 0.856, "PBEsol": 0.947, "RPBE": 0.834}, "Ehrlich–Schwoebel barrier, by exchange": {"r²SCAN+rVV10": 0.647, "PBEsol": 0.55, "RPBE": 0.507}, "energy at the step's foot, from the terrace": {"r²SCAN+rVV10": -1.228, "PBEsol": -1.226, "RPBE": -1.055}, "adsorption energy at the step's foot": {"r²SCAN+rVV10": -5.321, "PBEsol": -5.882, "RPBE": -4.504}}, "agreement_between_methods": ["The barrier for hopping along the step's foot spans 0.175 eV among these 3 methods, or 20% of their mean size.", "The adsorption energy at the step's foot spans 1.378 eV among these 3 methods, or 26% of their mean size.", "Of descent by a hop and descent by exchange, descent by a hop is lower in r²SCAN+rVV10, PBEsol and RPBE."], "rates_per_second": {"about": "At 25, 100, 250 and 400 °C, for crossing one copy of that saddle from the site that its barrier counts from, by transition-state theory with no tunnelling or recrossing. Every method takes r²SCAN+rVV10's prefactors, which treat the adatom alone, on a held slab, as a quantum harmonic oscillator. The prefactors haven't been checked against measurements, and an error of 0.1 eV in a barrier changes a rate 49-fold at 25 °C and 5.6-fold at 400 °C.", "hopping on the terrace": {"prefactor": "2.4e12, 2.4e12, 2.4e12, 2.4e12 (from vibrations of 3.1, 3.2 and 6.5 THz at the site, and 4.2 and 6.5 THz across the saddle)", "r²SCAN+rVV10": "1.7e9, 7.3e9, 3.8e10, 9.6e10", "PBEsol": "2.4e7, 2.5e8, 3.4e9, 1.5e10", "RPBE": "7.5e8, 3.8e9, 2.4e10, 6.7e10", "fastest_over_slowest": "70, 30, 11, 6.5"}, "hopping along the step's foot": {"prefactor": "8.1e12, 8.0e12, 7.9e12, 7.9e12 (from vibrations of 4.6, 4.8 and 6.6 THz at the site, and 2.6 and 7.0 THz across the saddle)", "r²SCAN+rVV10": "1.8e-1, 9.8e1, 1.3e5, 7.1e6", "PBEsol": "2.0e-4, 4.2e-1, 2.7e3, 3.5e5", "RPBE": "5.8e-2, 4.0e1, 6.9e4, 4.3e6", "fastest_over_slowest": "9.1e2, 2.3e2, 49, 20"}, "descending by a hop": {"prefactor": "2.4e12, 2.4e12, 2.4e12, 2.4e12 (from vibrations of 3.0, 3.3 and 6.6 THz at the site, and 4.3 and 6.3 THz across the saddle)", "r²SCAN+rVV10": "1.5e7, 1.6e8, 2.6e9, 1.2e10", "PBEsol": "5.8e4, 2.0e6, 1.1e8, 1.0e9", "RPBE": "1.3e7, 1.5e8, 2.4e9, 1.1e10", "fastest_over_slowest": "2.5e2, 83, 23, 12"}, "descending by exchange": {"prefactor": "2.4e12, 2.4e12, 2.4e12, 2.4e12 (assumed to be that for hopping on the terrace, so these rates may be tenfold off or more)", "r²SCAN+rVV10": "8.1e-3, 6.5e0, 1.3e4, 9.2e5", "PBEsol": "2.3e-4, 3.8e-1, 1.8e3, 1.9e5", "RPBE": "1.9e-2, 1.3e1, 2.2e4, 1.4e6", "fastest_over_slowest": "81, 34, 12, 7"}}, "sites_and_saddles_in_r²SCAN+rVV10": {"terrace site": {"nearest_neighbours_A": "3 Ir at 2.44", "distance_beyond_the_edge's_row_A": -2.99, "height_over_the_edge's_row_A": 1.9, "most_displaced_atom_of_the_slab": "Ir, by 0.08 Å", "adatom's_Bader_charge_e": 0.49, "adatom's_Hirshfeld_moment_muB": 2.26, "cell's_moment_muB": 2.8, "change_in_the_work_function_eV": -0.53, "atoms_around_the_adatom_A": "Co 0.00 0.00 0.00; Ir 0.00 1.24 -2.10; Ir 1.41 -1.13 -1.64; Ir -1.42 -1.13 -1.64; Ir 0.00 -3.33 -1.26; Ir -2.72 1.18 -2.12; Ir 2.72 1.18 -2.12; Ir 0.00 -0.77 -3.96"}, "saddle on the terrace": {"energy_over_the_terrace_site_eV": 0.186, "nearest_neighbours_A": "2 Ir at 2.39", "distance_beyond_the_edge's_row_A": -3.38, "height_over_the_edge's_row_A": 1.98, "most_displaced_atom_of_the_slab": "Ir, by 0.08 Å", "adatom's_Bader_charge_e": 0.5, "adatom's_Hirshfeld_moment_muB": 2.28, "cell's_moment_muB": 2.62, "change_in_the_work_function_eV": -0.55, "adatom's_rough_share_of_the_motion_along_the_path": 0.98, "atoms_around_the_adatom_A": "Co 0.00 0.00 0.00; Ir 0.69 0.85 -2.12; Ir -0.74 -1.56 -1.65; Ir 2.02 -1.49 -1.64; Ir -2.05 0.79 -2.09; Ir 0.67 -3.73 -1.27; Ir 3.38 0.79 -2.12; Ir -3.42 -1.50 -1.67; Ir -0.70 3.12 -2.59; Ir 0.66 -1.17 -3.96"}, "site at the brink": {"energy_over_the_terrace_site_eV": -0.023, "nearest_neighbours_A": "3 Ir at 2.43", "distance_beyond_the_edge's_row_A": -0.66, "height_over_the_edge's_row_A": 1.89, "most_displaced_atom_of_the_slab": "Ir, by 0.06 Å", "adatom's_Bader_charge_e": 0.44, "adatom's_Hirshfeld_moment_muB": 2.24, "cell's_moment_muB": 3.1, "change_in_the_work_function_eV": -0.55, "atoms_around_the_adatom_A": "Co 0.00 0.00 0.00; Ir 0.00 1.24 -2.09; Ir 1.40 -1.05 -1.69; Ir -1.40 -1.05 -1.69; Ir 2.72 1.19 -2.12; Ir -2.72 1.19 -2.12; Ir 0.00 -0.84 -3.94"}, "saddle of the descent by a hop": {"energy_over_the_terrace_site_eV": 0.286, "nearest_neighbours_A": "1 Ir at 2.36, 1 Ir at 2.37", "distance_beyond_the_edge's_row_A": 0.58, "height_over_the_edge's_row_A": 1.86, "most_displaced_atom_of_the_slab": "Ir, by 0.06 Å", "adatom's_Bader_charge_e": 0.41, "adatom's_Hirshfeld_moment_muB": 2.3, "cell's_moment_muB": 2.83, "change_in_the_work_function_eV": -0.62, "adatom's_rough_share_of_the_motion_along_the_path": 0.99, "atoms_around_the_adatom_A": "Co 0.00 0.00 0.00; Ir 1.40 0.20 -1.89; Ir -1.40 0.20 -1.89; Ir 0.00 2.40 -2.33; Ir 0.00 0.38 -4.16; Ir -1.36 -1.90 -3.59; Ir 1.36 -1.90 -3.59"}, "saddle of the descent by exchange": {"energy_over_the_terrace_site_eV": 0.833, "nearest_neighbours_A": "1 Ir at 2.29, 1 Ir at 2.36, 1 Ir at 2.64, 1 Ir at 2.65", "distance_beyond_the_edge's_row_A": -0.57, "height_over_the_edge's_row_A": 1.19, "most_displaced_atom_of_the_slab": "Ir, by 1.32 Å, with its neighbours 1 Co at 2.29, 2 Ir at 2.43, 1 Ir at 2.82 Å", "adatom's_Bader_charge_e": 0.46, "adatom's_Hirshfeld_moment_muB": 2.32, "cell's_moment_muB": 4.2, "change_in_the_work_function_eV": -0.23, "adatom's_rough_share_of_the_motion_along_the_path": 0.32, "atoms_around_the_adatom_A": "Co 0.00 0.00 0.00; Ir -1.08 -1.87 -0.77; Ir 1.02 1.53 -1.49; Ir 2.30 -0.80 -1.02; Ir -1.72 1.43 -1.42; Ir 0.98 -0.59 -3.26; Ir -3.24 -0.78 -1.00; Ir -1.71 -0.61 -3.21; Ir -0.33 -2.96 -2.82; Ir -0.37 1.72 -3.72; Ir -0.38 3.71 -1.91"}, "site at the step's foot": {"energy_over_the_terrace_site_eV": -1.228, "nearest_neighbours_A": "2 Ir at 2.46, 2 Ir at 2.59, 1 Ir at 2.69", "distance_beyond_the_edge's_row_A": 2.24, "height_over_the_edge's_row_A": -0.08, "most_displaced_atom_of_the_slab": "Ir, by 0.06 Å", "adatom's_Bader_charge_e": 0.54, "adatom's_Hirshfeld_moment_muB": 2.24, "cell's_moment_muB": 2.59, "change_in_the_work_function_eV": -0.17, "atoms_around_the_adatom_A": "Co 0.00 0.00 0.00; Ir -1.40 0.11 -2.01; Ir 1.40 0.11 -2.01; Ir -1.35 2.18 -0.35; Ir 1.35 2.18 -0.35; Ir 0.00 -2.14 -1.62; Ir 0.00 2.42 -2.59; Ir -2.72 -2.17 -1.68; Ir 2.72 -2.17 -1.68"}, "saddle along the step's foot": {"energy_over_the_terrace_site_eV": -0.42, "nearest_neighbours_A": "1 Ir at 2.35, 3 Ir at 2.72", "distance_beyond_the_edge's_row_A": 2.8, "height_over_the_edge's_row_A": -0.1, "most_displaced_atom_of_the_slab": "Ir, by 0.15 Å", "adatom's_Bader_charge_e": 0.55, "adatom's_Hirshfeld_moment_muB": 2.31, "cell's_moment_muB": 2.66, "change_in_the_work_function_eV": -0.26, "adatom's_rough_share_of_the_motion_along_the_path": 0.99, "atoms_around_the_adatom_A": "Co 0.00 0.00 0.00; Ir 0.00 0.70 -2.24; Ir 1.36 -1.61 -1.72; Ir -1.35 -1.61 -1.72; Ir 0.00 2.69 -0.45; Ir -2.73 0.65 -2.11; Ir 2.73 0.65 -2.11; Ir -2.71 2.74 -0.45; Ir 2.72 2.74 -0.45; Ir 0.00 -3.95 -1.30"}}, "clean_surface": {"work_function_eV": {"r²SCAN+rVV10": 5.49, "PBEsol": 5.48, "RPBE": 5.22}}, "free_atom": {"moment_muB": {"r²SCAN+rVV10": 3.0, "PBEsol": 3.0, "RPBE": 3.0}}, "run_times": ["r²SCAN+rVV10 relaxation of a bulk metal in the DFT code (1 atoms): 12 s on 8 vCPUs (AMD EPYC).", "r²SCAN+rVV10 relaxation of a clean slab (80 atoms): 1,100 s on 16 vCPUs (AMD EPYC).", "search for sites and paths on the learned potential PET-OMat-S v1.0.0 (81 atoms): 267 s on 8 vCPUs (AMD EPYC).", "r²SCAN+rVV10 single points that steer the search in the DFT code, 6 runs (81 atoms): 623 to 1,306 s each on 16 vCPUs (AMD EPYC, Intel Xeon).", "search for sites and paths on the learned potential PET-OMat-S v1.0.0, corrected to the DFT points so far, 6 runs (81 atoms): 132 to 287 s each on 8 vCPUs (AMD EPYC).", "r²SCAN+rVV10 points that settle a minimum, and its search for lower states, in the DFT code, 4 runs (81 atoms): 939 to 1,983 s each on 16 vCPUs (AMD EPYC, Intel Xeon).", "r²SCAN+rVV10 points that settle a saddle, and its search for lower states, in the DFT code, 4 runs (81 atoms): 2,623 to 10,507 s each on 16 vCPUs (AMD EPYC, Intel Xeon).", "r²SCAN+rVV10 single point of a clean slab, with the search for lower states, in the DFT code (80 atoms): 826 s on 16 vCPUs (AMD EPYC).", "r²SCAN+rVV10 states of a free atom in the DFT code (1 atoms): 275 s on 8 vCPUs (AMD EPYC).", "r²SCAN+rVV10 single points for the adatom's vibrations in the DFT code, 6 runs (81 atoms): 1,493 to 4,421 s each on 16 vCPUs (Intel Xeon, Intel Xeon 6975P-C).", "PBEsol relaxation of a bulk metal in the DFT code (1 atoms): 8 s on 8 vCPUs (AMD EPYC).", "PBEsol relaxation of a clean slab, 2 runs (80 atoms): 39 to 290 s each on 16 vCPUs (AMD EPYC).", "PBEsol single point of a clean slab, with the search for lower states, in the DFT code (80 atoms): 305 s on 16 vCPUs (AMD EPYC).", "PBEsol states of a free atom in the DFT code (1 atoms): 26 s on 8 vCPUs (AMD EPYC).", "PBEsol points that settle a minimum, and its search for lower states, in the DFT code, 3 runs (81 atoms): 462 to 854 s each on 16 vCPUs (Intel Xeon).", "PBEsol points that settle a saddle, and its search for lower states, in the DFT code, 4 runs (81 atoms): 673 to 1,252 s each on 16 vCPUs (AMD EPYC, Intel Xeon).", "RPBE relaxation of a bulk metal in the DFT code (1 atoms): 9 s on 8 vCPUs (AMD EPYC).", "RPBE relaxation of a clean slab, 2 runs (80 atoms): 39 to 423 s each on 16 vCPUs (AMD EPYC).", "RPBE single point of a clean slab, with the search for lower states, in the DFT code (80 atoms): 300 s on 16 vCPUs (AMD EPYC).", "RPBE states of a free atom in the DFT code (1 atoms): 30 s on 8 vCPUs (AMD EPYC).", "RPBE points that settle a minimum, and its search for lower states, in the DFT code, 3 runs (81 atoms): 451 to 999 s each on 16 vCPUs (Intel Xeon).", "RPBE points that settle a saddle, and its search for lower states, in the DFT code, 5 runs (81 atoms): 650 to 1,291 s each on 16 vCPUs (AMD EPYC, Intel Xeon).", "RPBE single points that steer the search in the DFT code, 2 runs (81 atoms): 313 to 334 s each on 16 vCPUs (Intel Xeon)."]}